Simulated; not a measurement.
{"formula": "Y3Au2Zn2Si4", "space_group": "Immm", "property": "Mössbauer parameters", "of": {"nucleus": "197Au"}, "method": {"name": "r²SCAN", "program": "dft", "known_error": "Those of linear gold(I) were 11 to 38% too small, and those of square-planar gold(III) up to 1.9 mm/s off, most of all where the measured one is near zero."}, "notes": ["Spin–orbit coupling is left out, which can move the gradients at and beside Au. In our tests it moved some heavy elements' by next to nothing, and Bi's in Bi₂Se₃ by over half.", "The line was fitted to shifts from −1.47 to +2.45 mm/s, so one outside that range may be further off."], "values": {"sites": {"Au": {"isomer_shift_mm_per_s": null, "quadrupole_splitting_mm_per_s": 1.69, "Vzz_1e21_V_per_m2": 15.8, "asymmetry": 0.3, "Vzz_axis": "along a"}}}, "structure": {"cell": {"a": 4.046, "b": 4.178, "c": 24.838}, "sites": [["Y", "2a", 0, 0, 0], ["Y", "4j", 0.5, 0, 0.3539], ["Au", "4j", 0.5, 0, 0.0951], ["Zn", "4i", 0, 0, 0.2509], ["Si", "4i", 0, 0, 0.4531], ["Si", "4j", 0.5, 0, 0.1918]], "relaxed_in": "r²SCAN", "starting_structure": "a calculated one from the Open Quantum Materials Database"}, "ground_state": {"method": "r²SCAN", "program": "dft", "energy_above_hull_meV_per_atom": 7, "magnetic_order": "none"}, "notes_on_the_results": {"notes": ["The parameters are for atoms at rest. Velocities are for the γ ray of 77.3 keV. The splitting has the sign of eQVzz, for the ground level's tabulated quadrupole moment Q of +547 mb (Stone, IAEA, INDC(NDS)-0833, 2021).", "At Au the isomer shift comes out as +4.47 mm/s.", "By Löwdin's projections in the DFT code, Au's d orbitals hold 9.51 electrons, and dxy + dx²−y² − (dxz + dyz)/2 − dz² is −0.09, with z along the axis of Vzz. These counts move charge from anions to cations, so they compare only between sites with like neighbours, and to about 0.03 electron. A positive imbalance makes Vzz more positive, but uneven p orbitals, which aren't counted, often outweigh it.", "The isomer shift is against a source in Pt, from the density at the nucleus by a straight line that is fitted to the measured shifts of 12 sites. It misses those by nearly a fifth of their range, so the shift isn't given as a value."]}, "run_times": {"this_property": ["r²SCAN single point with electric field gradients (11 atoms, 960 k-points): 2.0 min on 4 vCPUs (Intel Xeon).", "r²SCAN single point with electric field gradients on a coarser k-mesh as a check (11 atoms, 384 k-points): 31 s on 4 vCPUs (Intel Xeon).", "r²SCAN single point (11 atoms, 384 k-points): 30 s on 4 vCPUs (AMD EPYC).", "Together these used 12 vCPU-minutes."]}}